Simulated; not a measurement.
{"formula": "La2W2O9", "space_group": "P-1", "property": "surface energy and band edges", "of": {"face": "(1 0 0)", "termination": "half a plane of O, with half a plane of O at 0.24 Å and O at 1.15 Å beneath it as cut"}, "method": {"name": "r²SCAN on a slab, with HSE06 for the band edges that are marked so", "program": "dft", "known_error": "In our tests on ten faces, ionisation energies were on average 0.4 eV off in HSE06 and 0.8 in r²SCAN, and up to 1.1 and 1.7 too low (MgO), and seven faces' affinities 0.3 and 0.4 eV off on average, and up to 0.9 and 1.2; the surface energy is untested."}, "notes": ["The cut isn't flat, but goes round some atoms.", "The cut breaks 12.0 La–O (2.58 to 2.66 Å) and 4.0 W–O (2.10 Å) bonds per nm², for the two new faces together.", "The slab is bare and stoichiometric. A learned potential (PET-OMat) chose its cut and starting positions, from which r²SCAN relaxed it, with its middle held. A reconstruction may have been missed.", "The values leave out spin–orbit coupling.", "The remaining notes are on the crystal's structure and ground state.", "In a wide-gap oxide of Ti, V, Nb, Ta, Mo or W, the gap in r²SCAN is typically 0 to 15% below the measured edge of absorption, by our tests."], "values": {"surface_energy_J_per_m2": 0.62, "ionisation_energy_eV": 7.43, "electron_affinity_eV": 3.96, "ionisation_energy_hse06_eV": 8.19, "electron_affinity_hse06_eV": 3.68, "gap_at_face_eV": 3.47, "tensile_surface_stress_averaged_over_directions_N_per_m": 1.0, "outer_atoms_move_out_from_slab_middle_A": {"O": -0.09}}, "structure": {"cell": {"a": 7.048, "b": 7.291, "c": 7.305, "alpha": 70.41, "beta": 83.42, "gamma": 84.98}, "sites": [["La", "2i", 0.124, 0.4123, 0.2708], ["La", "2i", 0.3427, 0.8486, 0.7419], ["W", "2i", 0.222, 0.9384, 0.2711], ["W", "2i", 0.3435, 0.3543, 0.7972], ["O", "2i", 0.0091, 0.0956, 0.2287], ["O", "2i", 0.1582, 0.7458, 0.4908], ["O", "2i", 0.1545, 0.3539, 0.6502], ["O", "2i", 0.1818, 0.5282, 0.9039], ["O", "2i", 0.2275, 0.818, 0.0887], ["O", "2i", 0.3127, 0.0899, 0.4167], ["O", "2i", 0.3565, 0.1971, 0.0545], ["O", "2i", 0.4787, 0.4649, 0.2919], ["O", "2i", 0.4873, 0.1543, 0.7233]], "relaxed_in": "r²SCAN", "starting_structure": "a measured one from the Crystallography Open Database", "slab": {"atoms": 78, "thickness_A": 21.0, "surface_cell": {"a": 7.3, "b": 7.29, "gamma": 109.6}}}, "ground_state": {"method": "r²SCAN", "program": "dft", "energy_above_hull_meV_per_atom": 0, "magnetic_order": "none"}, "notes_on_the_results": {"notes": ["Another cut of this face gives 0.62 J/m²."]}, "run_times": {"this_property": ["The learned potential PET-OMat, first guess at the structure, which DFT may not use (26 atoms): 11 s on 4 vCPUs (Intel Xeon).", "The learned potential PET-OMat, screening and relaxations of candidate slabs, 5 runs: from 3.2 min (at most 128 atoms, 1 face) to 19 min (at most 128 atoms, 14 faces) on 16 vCPUs, summing to 35 min.", "r²SCAN relaxation in a fixed cell, 10 runs (9 k-points, cell with vacuum): from 3.0 min (52 atoms, 13 steps) to 12 min (78 atoms, 12 steps) on 16 vCPUs, summing to 68 min.", "r²SCAN single point, 18 runs: from 5 s (26 atoms, 36 k-points) to 72 s (78 atoms, 9 k-points, cell with vacuum) on 16 vCPUs, summing to 8.8 min.", "r²SCAN single point with band energies, 5 runs (78 atoms, 9 k-points, bands at 20 k-points, cell with vacuum): 2.1 to 4.7 min each on 16 vCPUs, summing to 14 min.", "r²SCAN single point with band energies (26 atoms, 3×3×3 k-mesh, bands at 1 k-point): 19 s on 4 vCPUs (AMD EPYC).", "HSE06 single point with band energies (26 atoms, 3×3×3 k-mesh, bands at 1 k-point): 3.2 min on 16 vCPUs (Intel Xeon).", "HSE06 single point, 5 runs (52 atoms, 4 k-points, cell with vacuum): 15 to 30 min each on 16 vCPUs, summing to 1.8 h.", "Together these used 63 vCPU-hours.", "These runs were for 5 cuts of its faces together."]}}